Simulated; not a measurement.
{"formula": "La3CuSnSe7", "space_group": "P6_3", "property": "point defect", "of": {"defect": "La on Cu's site"}, "method": {"name": "HSE06 supercell at one k-point, with the atoms held where r²SCAN+rVV10 left them after a search in PBEsol, and corrected for its size", "program": "VASP 6.6.1, with our DFT code for the band gap and the permittivities, and pydefect 0.10.1 for the correction"}, "notes": ["Charges from +2 to 0 were calculated, in a supercell of 48 atoms whose images lie 10.7 Å apart. There, at one mean-value k-point, away from Γ, VASP relaxed ten defect structures with PBEsol, and then, with r²SCAN+rVV10, the best at each charge that the defect held. A relaxation stops, often at its first step in the second functional, once it is predicted to gain under 4 meV more in the first or 8 meV in the second, and that gain is counted. One that runs out of steps may have up to 50 meV left. The size correction (after Kumagai and Oba) uses a static permittivity of 15.6 to 19.4 by axis.", "Only the nearest neighbours are listed, so longer bonds may be left out.", "The remaining notes are on the crystal's structure and ground state.", "r²SCAN+rVV10 puts Cu's and Ag's filled d levels too high, so such a compound's gap is typically 0.6 to 1.1 eV too narrow, and can close."], "caution": "Some of these results are doubtful; see the notes after them.", "values": {"host_band_gap_eV": 2.18, "stable_charges": null, "transition_levels": [{"charges": "+2/0", "above_valence_band_eV": null, "below_conduction_band_eV": null}]}, "structure": {"cell": {"a": 10.719, "c": 6.313}, "sites": [["La", "6c", 0.1372, 0.3561, 0], ["Cu", "2a", 0, 0, 0.4624], ["Sn", "2b", "1/3", "2/3", 0.5805], ["Se", "2b", "1/3", "2/3", 0.1865], ["Se", "6c", 0.0858, 0.5702, 0.7452], ["Se", "6c", 0.099, 0.2532, 0.475]], "relaxed_in": "r²SCAN+rVV10", "starting_structure": "a calculated one from the Materials Project"}, "ground_state": {"method": "r²SCAN+rVV10", "program": "our DFT code", "energy_above_hull_meV_per_atom": 0, "magnetic_order": "none"}, "notes_on_the_results": {"notes": ["VASP then ran HSE06 on two of the defect's structures and on the perfect cell, with the atoms held. Those are the states that were stable in r²SCAN or might become so, with any other spin that lay lowest in PBEsol but that neither of the two could hold, and the hybrid hasn't tested any other charge. The valence-band top is the perfect cell's highest level, moved by r²SCAN's step from its k-point to the true top, and the gap of 2.2 eV is HSE06's by our DFT code. These values leave out spin–orbit coupling, which narrows the ground state's gap by 0.08 eV.", "A carrier that is widely spread in r²SCAN isn't shown to be localised in the hybrid. In so small a cell its exchange with itself and the size correction then make its level too deep, so that isn't settled.", "As the Fermi level rises through the gap, the defect's charge seems to go from +2 to 0. (+2/0) isn't settled, and came out 1.77 eV above the valence-band top and 0.41 eV below the conduction-band bottom. It takes more than one electron at once (negative U), and there the charge +1 lies 0.27 eV higher by a hydrogen-like estimate. No negative state was found to be stable in the gap.", "Counting from the valence-band top, the study from r²SCAN+rVV10's energies, in the same gap, has (+2/0) at 1.87 eV. Not all of that study's levels are settled.", "At a charge of +2, it has 6 Se at 2.86 to 3.04 Å and 1 Cu at 2.89 Å, where Cu had 3 Se at 2.37 Å, and lies 1.2 Å off the site, and one Cu atom has moved 0.9 Å away from the defect's site. At a charge of 0, it has 6 Se at 2.86 to 3.04 Å and 1 Cu at 2.90 Å, where Cu had 3 Se at 2.37 Å, and lies 1.2 Å off the site, and one Cu atom has moved 0.9 Å away from the defect's site.", "Where La has a partly filled d or f shell, its levels are less sure, since its structures and spins come from semilocal functionals, and a hybrid too can misplace such a shell. No run was made at a negative charge, since the search stops where PBEsol shows no level of the defect's own for more electrons, so such a state isn't ruled out."], "on_the_method": {"known_error": "This sort of defect wasn't checked systematically, but donors' levels deeper than 0.1 eV were 0.3 eV from measured ones on average, and anion vacancies' 0.5 eV."}}, "run_times": {"this_property": ["Our DFT code, r²SCAN single point, 2 runs (24 atoms): 25 s (36 k-points) and 38 s (96 k-points) on 4 vCPUs (Intel Xeon 6975P-C).", "Our DFT code, r²SCAN single point with band energies, 3 runs (24 atoms): from 46 s (45 k-points, bands at 4 k-points) to 82 s (36 k-points, bands at 38 k-points) on 4 vCPUs (AMD EPYC), summing to 3.1 min.", "Our DFT code, HSE06 single point with band energies (24 atoms, 36 k-points, bands at 3 k-points): 8.8 min on 32 vCPUs (AMD EPYC).", "Our DFT code, r²SCAN DFPT Γ-point phonons, permittivity and Born charges with their ground state (24 atoms, 45 k-points, further k-points of its own for the field's response): 54 min on 4 vCPUs (AMD EPYC 7R43).", "pydefect, finite-size charge corrections, 8 runs: 2 to 3 s each on 4 vCPUs (AMD EPYC), summing to 19 s.", "Its runs, timed or not, include those on the perfect crystal, and the semilocal search for the defect's structures."]}}